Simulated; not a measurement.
{"material": "Pm-3m FeRh(110) on P6₃/mmc Nb₂GaC(0001)", "family": "joints between two conductors", "design": {"substrate": "Nb2GaC", "film": "FeRh", "fit": 1}, "method": "One abrupt interface between two stoichiometric slabs in vacuum, at 0 K, with the film strained to the substrate. Indices are on the axes of each space group's standard setting. Each crystal was relaxed beforehand in r²SCAN+rVV10 in VASP. The learned potential PET-MAD ranked its faces and endings, and with D3 chose the arrangement, and but for magnetic metals and some other magnets set the film's thinning and inner displacements and each slab's far face, which DFT holds as they are. r²SCAN+rVV10 in our DFT code (PAW, 480 eV, dipole correction) relaxed up to 6 Å on each side of the interface, and the same atoms of each slab alone, for up to three pairs of endings. The values are those of the pair with the highest work of separation less the cost of its two cuts, which is the potential's less what the bare slabs gain in DFT.", "check_against_measurements": {"summary": "The works were compared with published values for 30 pairs. The 6 pairs of solid elements, whose values rest on estimated surface energies, were 0.27 J/m² off (root mean square), but the 24 of a metal on a carbide, nitride or boride, mostly measured as liquid drops and then raised by 28% (the median by which the solid metals' calculated surface energies exceed their liquids' measured surface tensions), were 1.3 J/m² too high on average, and their differences hardly beat predicting none (1.15 against 1.26 J/m²). The work functions of 41 faces, nearly all of elements, were 0.31 eV off, and 0.11 eV too low on average. Works between other compounds, and the distance, are unchecked. About a fifth of the library was added after this comparison: most of its magnets, ordered alloys and semimetals, every crystal of over 24 atoms, and those with Pr, Nd or a noble gas.", "properties": {"work of separation": {"bar": "missed, with an error in a change of 1.18 J/m², against a bar of 0.45 and 1.44 for predicting no change", "least_change_taken_as_resolved": "1.45 J/m²"}, "contact potential": {"bar": "missed, with an error in a change of 0.41 eV, against a bar of 0.30 and 0.82 for predicting no change", "least_change_taken_as_resolved": "0.45 eV"}}}, "warnings": ["r²SCAN often makes a magnetic metal's moments too large, as it may FeRh's.", "Nothing tests how far the two crystals would react in time, or whether this interface could be grown. Other faces, endings or oxygen contents can give very different values."], "caution": "Some of these results are doubtful; see the notes after them.", "substrate": {"formula": "Nb2GaC", "space_group": "P6_3/mmc", "lattice_lengths_A": [3.126, 3.126, 13.54], "face": "(0001)", "cells_in_the_ending": 1, "outer_planes_before_relaxing": "Nb, C at 1.2 Å, Nb at 2.5 Å", "on_the_relaxed_bare_face": "each element's outermost atom lies at a depth of 0.0 Å for Nb, 1.1 Å for C and 4.6 Å for Ga", "bare_work_function_eV": 4.76}, "film": {"formula": "FeRh", "space_group": "Pm-3m", "lattice_lengths_A": [2.984, 2.984, 2.984], "face": "(110)", "cells_in_the_ending": 1, "outer_planes_before_relaxing": "FeRh, FeRh at 2.1 Å", "on_the_relaxed_bare_face": "each element's outermost atom lies at a depth of 0.0 Å for Fe and 0.2 Å for Rh", "note": "The lattice lengths are the unstrained crystal's, and the bare levels the strained film's.", "bare_work_function_eV": 4.88}, "fit": "4 cells of FeRh(110) on 6 of Nb₂GaC(0001), with [001] along [11-20], in 50.8 Å² and 96 atoms; the film is strained by +4.8% and −3.8% in the plane and −0.5% along its normal", "values": {"work_of_separation_J_per_m2": 4.94, "shortest_distance_across_A": 2.58, "contact_potential_eV": 0.12}, "standard_errors": {}, "definitions": {"work_of_separation_J_per_m2": "The energy to part the interface into two relaxed slabs, with the film still strained.", "shortest_distance_across_A": "The shortest distance between an atom of the substrate and one of the film.", "contact_potential_eV": "The film's work function less the substrate's, on the bare faces that join."}, "search": ["the learned potential PET-MAD, with D3's dispersion, relaxed 32 placings of 2 pairs of endings, and has a work of separation of 5.40 J/m² for this one", "Nb₂GaC ends, before relaxing and in one cell of its face, in Nb, C at 1.2 Å, Nb at 2.5 Å", "FeRh ends, before relaxing and in one cell of its face, in FeRh, FeRh at 2.1 Å", "the potential has no spin, and was given V in place of Fe", "in the search, magnetic FeRh kept its bulk's structure throughout"], "other_endings": [], "bonding": "shortest distance across 2.58 Å (Fe–Nb, the film's atom first); contacts within 1.17 times their covalent radii and 0.7 Å of both atoms' shortest: Fe–Nb 15.8 per nm² at 2.58–3.06 Å, Rh–Nb 23.6 per nm² at 2.62–3.24 Å", "magnetism": ["bulk FeRh is ferromagnetic, with 3.4 µB on Fe and 1.1 µB on Rh and 4.4 µB for each formula unit, which came lowest from 4 collinear starts in VASP's r²SCAN before it was relaxed, by 55 meV for each magnetic atom; longer and non-collinear orders weren't tried, and the real crystal's may differ", "in our DFT code's spheres, which differ from VASP's, its magnetic atoms nearest the interface have 3.1 to 3.2 µB on Fe, against 3.5 µB on Fe at the bare face; inside the slab they have 3.4 µB on Fe", "with spins started as in the bulk, the joined cell has 101.8 µB, and its parts 105.4"], "moments_of_the_structures_atoms_bohr_magnetons": [-0.0, 0.0, -0.0, -0.0, 0.0, 0.01, 0.01, -0.11, 0.0, 0.0, -0.0, 0.0, 0.0, -0.01, 0.0, -0.07, 0.0, 0.0, -0.0, -0.0, 0.0, -0.0, 0.0, -0.05, -0.0, 0.0, -0.0, -0.0, 0.0, 0.01, 0.01, -0.11, 0.0, 0.0, -0.0, 0.0, 0.0, -0.01, 0.0, -0.07, 0.0, 0.0, -0.0, -0.0, 0.0, -0.0, 0.0, -0.05, 3.46, 1.04, 3.43, 1.1, 3.4, 1.07, 3.41, 1.08, 3.38, 1.04, 3.13, 0.75, 3.46, 1.04, 3.43, 1.1, 3.4, 1.07, 3.4, 1.08, 3.39, 1.04, 3.17, 0.74, 3.46, 1.04, 3.43, 1.1, 3.4, 1.07, 3.41, 1.08, 3.38, 1.04, 3.13, 0.75, 3.46, 1.04, 3.43, 1.1, 3.4, 1.07, 3.4, 1.08, 3.39, 1.04, 3.17, 0.74], "structure": {"cell_A": [[3.126, 0.0, 0.0], [0.0, 16.244, 0.0], [0.0, 0.0, 38.4]], "symbols": "Ga Nb C Nb Ga Nb C Nb Ga Nb C Nb Ga Nb C Nb Ga Nb C Nb Ga Nb C Nb Ga Nb C Nb Ga Nb C Nb Ga Nb C Nb Ga Nb C Nb Ga Nb C Nb Ga Nb C Nb Fe Rh Fe Rh Fe Rh Fe Rh Fe Rh Fe Rh Fe Rh Fe Rh Fe Rh Fe Rh Fe Rh Fe Rh Fe Rh Fe Rh Fe Rh Fe Rh Fe Rh Fe Rh Fe Rh Fe Rh Fe Rh Fe Rh Fe Rh Fe Rh", "substrate_atoms": 48, "positions_from_the_learned_potential_A": [[0.0, 1.8, 7.11], [1.56, 0.9, 9.21], [3.12, 16.24, 10.44], [3.12, 1.8, 11.66], [1.56, 0.9, 13.82], [3.05, 1.81, 16.0], [2.97, 16.24, 17.21], [1.36, 0.91, 18.45], [1.57, 4.51, 7.11], [3.12, 3.61, 9.21], [1.56, 2.71, 10.44], [1.56, 4.51, 11.66], [3.13, 3.61, 13.82], [1.57, 4.52, 15.99], [1.48, 2.72, 17.22], [3.03, 3.62, 18.43], [0.0, 7.22, 7.11], [1.56, 6.32, 9.21], [3.12, 5.41, 10.44], [3.12, 7.22, 11.66], [1.56, 6.32, 13.82], [0.11, 7.22, 15.98], [0.05, 5.42, 17.21], [1.66, 6.32, 18.43], [1.57, 9.92, 7.11], [3.12, 9.02, 9.21], [1.56, 8.12, 10.44], [1.56, 9.93, 11.66], [3.13, 9.02, 13.82], [1.65, 9.93, 16.0], [1.72, 8.12, 17.21], [0.21, 9.04, 18.45], [0.0, 12.63, 7.11], [1.56, 11.73, 9.21], [3.12, 10.83, 10.44], [3.12, 12.63, 11.66], [1.56, 11.73, 13.82], [3.12, 12.64, 15.99], [0.08, 10.84, 17.22], [1.66, 11.75, 18.43], [1.57, 15.34, 7.11], [3.12, 14.44, 9.21], [1.56, 13.54, 10.44], [1.56, 15.34, 11.66], [3.13, 14.44, 13.82], [1.46, 15.35, 15.98], [1.51, 13.55, 17.21], [3.03, 14.45, 18.43], [2.36, 11.08, 31.29], [0.79, 13.11, 31.29], [2.36, 13.11, 29.19], [0.79, 11.08, 29.19], [2.36, 11.08, 27.09], [0.79, 13.11, 27.09], [2.36, 13.11, 24.99], [0.79, 11.08, 24.99], [2.36, 11.08, 22.89], [0.79, 13.11, 22.89], [2.36, 13.11, 20.8], [0.79, 11.08, 20.8], [2.36, 7.02, 31.29], [0.79, 9.05, 31.29], [2.36, 9.05, 29.19], [0.79, 7.02, 29.19], [2.36, 7.02, 27.09], [0.79, 9.05, 27.09], [2.36, 9.05, 24.99], [0.79, 7.02, 24.99], [2.36, 7.02, 22.89], [0.79, 9.05, 22.89], [2.36, 9.05, 20.8], [0.79, 7.02, 20.8], [2.36, 2.95, 31.29], [0.79, 4.98, 31.29], [2.36, 4.98, 29.19], [0.79, 2.95, 29.19], [2.36, 2.95, 27.09], [0.79, 4.98, 27.09], [2.36, 4.98, 24.99], [0.79, 2.95, 24.99], [2.36, 2.95, 22.89], [0.79, 4.98, 22.89], [2.36, 4.98, 20.8], [0.79, 2.95, 20.8], [2.36, 15.14, 31.29], [0.79, 0.92, 31.29], [2.36, 0.92, 29.19], [0.79, 15.14, 29.19], [2.36, 15.14, 27.09], [0.79, 0.92, 27.09], [2.36, 0.92, 24.99], [0.79, 15.14, 24.99], [2.36, 15.14, 22.89], [0.79, 0.92, 22.89], [2.36, 0.92, 20.8], [0.79, 15.14, 20.8]], "relaxed_positions_A": [[0.0, 1.8, 7.11], [1.56, 0.9, 9.21], [3.12, 16.24, 10.44], [3.12, 1.8, 11.66], [1.56, 0.9, 13.82], [3.08, 1.81, 16.0], [3.04, 16.25, 17.22], [1.46, 0.91, 18.43], [1.57, 4.51, 7.11], [3.12, 3.61, 9.21], [1.56, 2.71, 10.44], [1.56, 4.51, 11.66], [3.13, 3.61, 13.82], [1.58, 4.52, 15.99], [1.53, 2.72, 17.22], [3.08, 3.61, 18.45], [0.0, 7.22, 7.11], [1.56, 6.32, 9.21], [3.12, 5.41, 10.44], [3.12, 7.22, 11.66], [1.56, 6.32, 13.82], [0.06, 7.22, 16.0], [0.04, 5.41, 17.22], [1.61, 6.33, 18.44], [1.57, 9.92, 7.11], [3.12, 9.02, 9.21], [1.56, 8.12, 10.44], [1.56, 9.93, 11.66], [3.13, 9.02, 13.82], [1.61, 9.94, 16.0], [1.65, 8.13, 17.23], [0.11, 9.03, 18.43], [0.0, 12.63, 7.11], [1.56, 11.73, 9.21], [3.12, 10.83, 10.44], [3.12, 12.63, 11.66], [1.56, 11.73, 13.82], [3.11, 12.64, 15.99], [0.04, 10.84, 17.23], [1.61, 11.73, 18.45], [1.57, 15.34, 7.11], [3.12, 14.44, 9.21], [1.56, 13.54, 10.44], [1.56, 15.34, 11.66], [3.13, 14.44, 13.82], [1.5, 15.35, 16.0], [1.52, 13.54, 17.22], [3.07, 14.45, 18.44], [2.35, 11.02, 31.19], [0.79, 13.05, 31.19], [2.35, 13.05, 29.09], [0.79, 11.02, 29.09], [2.35, 11.02, 26.99], [0.79, 13.05, 26.99], [2.36, 13.05, 24.9], [0.76, 11.02, 24.92], [2.27, 11.02, 22.83], [0.8, 13.05, 22.8], [2.38, 13.04, 20.68], [0.6, 10.97, 20.78], [2.35, 6.96, 31.19], [0.79, 8.99, 31.19], [2.35, 8.99, 29.09], [0.79, 6.96, 29.09], [2.35, 6.96, 26.99], [0.79, 8.99, 26.99], [2.31, 8.98, 24.91], [0.76, 6.95, 24.92], [2.26, 6.95, 22.82], [0.67, 8.98, 22.87], [2.11, 8.99, 20.75], [0.55, 7.0, 20.74], [2.35, 2.9, 31.19], [0.79, 4.93, 31.19], [2.35, 4.93, 29.09], [0.79, 2.9, 29.09], [2.35, 2.9, 26.99], [0.79, 4.93, 26.99], [2.35, 4.92, 24.9], [0.82, 2.9, 24.92], [2.44, 2.9, 22.82], [0.78, 4.93, 22.8], [2.33, 4.92, 20.68], [0.98, 2.85, 20.77], [2.35, 15.08, 31.19], [0.79, 0.87, 31.19], [2.35, 0.87, 29.09], [0.79, 15.08, 29.09], [2.35, 15.08, 26.99], [0.79, 0.87, 26.99], [2.4, 0.86, 24.91], [0.82, 15.07, 24.92], [2.45, 15.07, 22.82], [0.91, 0.86, 22.87], [2.6, 0.87, 20.74], [1.03, 15.12, 20.73]], "largest_force_eV_per_A": 0.103}, "notes_on_the_results": {"warnings": ["Real FeRh is ferromagnetic only above about 370 K, and an antiferromagnet below that (Barton et al., Sci. Rep. 7, 44397).", "Relaxation hadn't settled in the joined cell (0.10 eV/Å)."]}, "run_times": ["structure search with the learned potential PET-MAD and D3 (96 atoms): 91 s on 16 vCPUs (AMD EPYC).", "r²SCAN+rVV10 relaxation of a slab in our DFT code, 3 runs (96 atoms): 3,819 to 6,989 s each on 16 vCPUs (AMD EPYC, Intel Xeon).", "r²SCAN+rVV10 single point of a slab in our DFT code (96 atoms): 509 s on 60 vCPUs (AMD EPYC).", "r²SCAN+rVV10 relaxation of a slab in our DFT code, 2 runs (48 atoms): 48 to 276 s each on 16 vCPUs (AMD EPYC).", "r²SCAN+rVV10 single point of a slab in our DFT code, 2 runs (48 atoms): 16 to 57 s each on 16 vCPUs (AMD EPYC)."]}